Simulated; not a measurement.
{"formula": "Sr6Cu2In", "space_group": "Immm", "property": "Bader charges", "method": {"name": "r²SCAN, with Bader's analysis of the density", "program": "our DFT code", "known_error": "In our tests on over 100 crystals, our DFT code's and VASP's mean charges of an element differed by 0.01 e in the median, and by about 0.3 e at most, in perchlorates, where our DFT code's match a calculation with all the electrons."}, "notes": ["Sites are numbered by element in the order of the structure's list, and are given only where an element's atoms differ by 0.05 e or more.", "A Bader charge is not an oxidation state: in a salt it's usually smaller, and in an alloy it also counts how the atoms share the space.", "Our own script averages the atoms' charges, and gives any maximum of the density on a bond between two like atoms of a non-metal or metalloid to those atoms.", "Electrons between the atoms, as in an electride, count as an atom's unless the density has a maximum there."], "caution": "The crystal's structure or ground state is in some doubt; see the notes after the results.", "values": {"mean_charges_e": {"Sr": 1.07, "Cu": -1.5, "In": -2.52}, "charges_of_unlike_sites_e": {"Sr1": 1.04, "Sr2": 1.06, "Sr3": 1.1, "Cu1": -1.44, "Cu2": -1.56, "In1": -2.68, "In2": -2.36}, "mean_basin_volumes_Å3": {"Sr": 27.6, "Cu": 39.0, "In": 69.8}, "electrons_outside_the_atoms_per_formula_unit": 0.88}, "structure": {"cell": {"a": 10.451, "b": 11.037, "c": 11.485}, "sites": [["Sr", "8l", 0, 0.306, 0.2349], ["Sr", "8m", 0.1988, 0, 0.1749], ["Sr", "8n", 0.2857, 0.3177, 0], ["Cu", "4g", 0, 0.1146, 0], ["Cu", "4i", 0, 0, 0.3944], ["In", "2b", 0, 0.5, 0.5], ["In", "2d", 0.5, 0, 0.5]], "relaxed_in": "r²SCAN", "starting_structure": "a calculated one from the Alexandria database"}, "ground_state": {"method": "r²SCAN", "program": "our DFT code", "energy_above_hull_meV_per_atom": 62, "magnetic_order": "ferromagnetic", "kind_of_order_is_decided_in_this_method": false}, "notes_on_the_results": {"notes": ["The density has maxima away from the nuclei, whose 0.88 electrons per formula unit belong to no atom.", "The basins leave out 5% of the cell, where the density is under 0.001 electrons per bohr³ or belongs to no atom.", "The remaining notes are on the crystal's structure and ground state.", "The magnetic order is undecided, since no order with opposed spins was tried. DFT often gives a metal weak moments that the real one lacks, so this one's may not be real."]}, "run_times": {"this_property": ["Our DFT code, r²SCAN single point with Bader charges, 2 runs (18 atoms, 192 k-points, spin-polarised): 1.8 to 2.4 min each on 16 vCPUs (AMD EPYC)."]}}